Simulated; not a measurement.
{"formula": "Ba3Cu2Au4", "space_group": "C2/m", "property": "Bader charges", "method": {"name": "r²SCAN, with Bader's analysis of the density", "program": "our DFT code", "known_error": "In our tests on over 100 crystals, our DFT code's and VASP's mean charges of an element differed by 0.01 e in the median, and by about 0.3 e at most, in perchlorates, where our DFT code's match a calculation with all the electrons."}, "notes": ["Sites are numbered by element in the order of the structure's list, and are given only where an element's atoms differ by 0.05 e or more.", "A Bader charge is not an oxidation state: in a salt it's usually smaller, and in an alloy it also counts how the atoms share the space.", "Our own script averages the atoms' charges, and gives any maximum of the density on a bond between two like atoms of a non-metal or metalloid to those atoms.", "Electrons between the atoms, as in an electride, count as an atom's unless the density has a maximum there.", "The values leave out spin–orbit coupling."], "structure": {"cell": {"a": 11.869, "b": 4.642, "c": 9.174, "beta": 104.74}, "sites": [["Ba", "2a", 0, 0, 0], ["Ba", "4i", 0.3355, 0, 0.3329], ["Cu", "4i", 0.3897, 0, 0.7164], ["Au", "4i", 0.0622, 0, 0.381], ["Au", "4i", 0.2849, 0, 0.9311]], "relaxed_in": "r²SCAN", "starting_structure": "a calculated one from the Alexandria database"}, "values": {"mean_charges_e": {"Ba": 1.33, "Cu": -0.22, "Au": -0.89}, "charges_of_unlike_sites_e": {"Au1": -0.93, "Au2": -0.84}, "mean_basin_volumes_Å3": {"Ba": 26.8, "Cu": 20.6, "Au": 30.8}}, "ground_state": {"method": "r²SCAN", "program": "our DFT code", "energy_above_hull_meV_per_atom": 28, "magnetic_order": "none"}, "run_times": {"this_property": ["Our DFT code, r²SCAN single point with Bader charges (9 atoms, 450 k-points): 22 s on 16 vCPUs (AMD EPYC)."]}}